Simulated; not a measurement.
{"film": "amorphous Ga–Zn oxide (Ga:Zn = 1:5)", "defect": "one added H", "series": "Added H atoms in amorphous Ga–Zn oxide (Ga:Zn = 1:5), from site to site", "method": "Plane-wave PAW DFT in our DFT code, at the one k-point (¼, ¼, ¼) and at the film's own fixed lattice. r²SCAN found the structures, with the middle of a smooth cutoff at 330 eV in the searches and then at 540 eV. HSE06, DD-PBE0 and HISS are single points at those structures, at 510 eV. DD-PBE0 has 1/ε∞ = 0.288 of exact exchange, by the film's calculated ε∞, and HISS is a double range-separated hybrid. An even number of electrons was relaxed without spin, and then tested for a lower magnetic state in r²SCAN, but in the hybrids only at saddles with a narrow gap. \"HSE06, relaxed\" is no single point, but has each structure converged again in HSE06. At each charge DFT relaxed starting structures about the site, and for a full shell that stayed there a learned potential proposed more. The lowest form at the site was taken, which needn't be the lowest in the cell. Where hops were searched, it then settled, step by step, into any lower minimum that it reaches with its electrons kept, either over less than 0.2 eV or, if that minimum is no hop away, by a way no higher than its lowest hop. Values are for the settled form unless they say otherwise. H was searched throughout one sphere, of radius 3.5 Å about an O, so its forms lie at different places. At +1 it's a hydroxyl. At −1 it was searched as H⁻ on metal, and separately as a hydroxyl beside two electrons that metals trap within 4.2 Å of the H, and a level takes the lower of those in each method unless it says otherwise. That second search mostly began by drawing two metals together as the O between them made way. It had no learned potential, hops or settling, so how fast its form arises is unknown, and charge 0 wasn't started from it. A formation energy has the Fermi level at the conduction edge, counts O from ½O₂ and H from ½H₂ at rest, and has Kumagai and Oba's correction for a charge's images. A level (q/q′) is the Fermi level at which those charges tie. Levels are counted from the same method's conduction edge in the perfect cell, with its atoms at rest, so a negative one is in the gap and a positive one in the band. That edge is at Γ, from a 2×2×2 mesh. Electrons that spread over more than a quarter of the atoms are the band's, and give no value. Atoms' shares and charges, lengths and harmonic wavenumbers are r²SCAN's. A free energy adds the ideal gas and three modes for each atom that comes or goes, and no other change in the film's vibrations or edges. To see whether the glass itself had relaxed, each full shell's form was undone, with any missing O put back in the best of up to 25 holes. A form one hop away wasn't, and may include such a gain. It's the end of one of the lowest few hops, and others may end lower. In, Ga and Zn count as bonded to O within 2.65, 2.35 and 2.5 Å, and to H within 2.45, 2.2 and 2.25. A bond to O is broken or made if it passes that by 0.15 Å on both sides. Coordinates are in Å from the O, the vacant site, the H or the middle of two H.", "film's_making": "The film is modelled by 7 cubic, periodic and stoichiometric cells of 150 atoms, with no surface and no hydrogen of their own. A learned potential cooled each from a melt, at 30 K/ps from 1,900 to 700 K, at no pressure. Most compositions were cooled more slowly, but those like this one then tend to crystallise. 1 more of this film's cells was dropped for beginning to crystallise. r²SCAN relaxed the cells to zero pressure, though a cube keeps a shear stress of about 1 GPa, and aged them: it put a vacancy (neutral, and +2) or a proton at each O, or a hydride beside each metal atom, relaxed, undid that and relaxed again, and kept any form that was over 0.04 eV lower with no O–O or metal–metal bond. A wider search can still find lower ones. A sputtered or ALD film isn't made so, and its structure may differ.", "known_errors": "At 34 sites r²SCAN's search was repeated with twice the effort and another seed. Of their 60 forms, 49 kept their energy within 0.05 eV. Seven came out lower, by up to 0.4 eV (about 30% of r²SCAN's gap), and four higher, by up to 0.75. Forms in five compositions were relaxed again in cells eight times as large, in r²SCAN at the lower cutoff and with no new search. Some bare vacancies then gave their electrons to the band, and fell by 0.4 to 1.5 eV (30% of r²SCAN's gap or more), so the small cell can hold forms that a film wouldn't. They were all three neutral ones whose filled level lay within 0.3 eV of the conduction edge, three of 13 from there to 0.7, and seven of nine at +1 within 0.6, but none of 13 deeper forms. With electrons kept at the defect, 39 levels moved by 0.05 eV (root mean square; 4% of that gap), and 81 formation energies by 0.06, but 20 others, in which more than five atoms move over 0.5 Å, by 0.18 (15%). At the same structures, 16 r²SCAN levels differed in VASP by 0.04 eV, and 40 formation energies by 0.07 (root mean squares; 3 and 5% of the gap). From each method's conduction edge, 29 levels lay on average 0.57 eV higher in r²SCAN than in the RPA with G₀W₀'s edge, and 0.40 higher in HSE06 (19 and 14% of G₀W₀'s gap). DD-PBE0's and HISS's differed from the RPA's by 2 and 5% of it (root mean squares), though their gaps are 17% wider. Those tests were made before the hydroxyl was searched at −1. With about twice the starts its energy stayed within 0.05 eV at 17 of 24 sites, fell at six, by up to 0.3 eV (about 25% of r²SCAN's gap), and rose at one, by 0.4. A site then also starts from the whole cell's other minima, which lowered about one in eight, by a median of 0.3 eV and up to 1.2. Others may be missed by as much. In cells eight times as large, 20 forms with two electrons trapped beside one H were relaxed again too. Five of the nine whose filled level lay over r²SCAN's conduction edge or within 0.3 eV of it gave them to the band, but none of 11 deeper ones. With their electrons kept, their levels moved by 0.05 eV (root mean square; 3% of r²SCAN's gap). With the hydroxyl, 13 r²SCAN levels differed in VASP by 0.02 eV (2% of the gap), and 11 lay on average 0.57 eV over the RPA's, HSE06's 0.36 over, DD-PBE0's 0.04 under and HISS's 0.06 over (19, 12, 1 and 2% of G₀W₀'s gap). The correction for images puts its whole charge at the H, which by a model of two point charges lowers its level by about 0.02 eV.", "lab_check": "We found no measured thermodynamic level or formation energy of this defect in an amorphous film, so those and their trends with composition are unchecked. r²SCAN and HSE06 make H a shallow donor in crystalline ZnO, In₂O₃ and β-Ga₂O₃, as H or muonium is observed to be, while DD-PBE0 and HISS put its (+1/−1) level 0.3 eV under β-Ga₂O₃'s conduction edge. In dense amorphous InGaZnO₄ each method makes the lowest H⁺ stabler than the lowest H⁻ up to the conduction edge, in all eight cells, and in HSE06 no neutral atom was stable at any of 58 sites, as measured carriers and muons imply. A hydroxyl beside two trapped electrons, which was searched after that check, is stabler than the cell's lowest H⁺ at the edge in one of them in DD-PBE0 and HISS, and in none in r²SCAN or HSE06. With no bar set, H⁻'s filled level there (at the 50 or so sites where it stood out from the valence band) was on average 27% shallower in HSE06 than a measured state that grows with H but may be OH's, and 3 to 6% deeper in HISS and DD-PBE0. Five of hydrogen's harmonic wavenumbers in crystalline ZnO and In₂O₃ were 5.3% from measured ones in r²SCAN (root mean square, with the stretches' anharmonicity taken out), which just misses our bar of 5%. HSE06's gap of amorphous InGaZnO₄ is 21% under measured ones, and DD-PBE0's and HISS's are 8 to 9% over.", "cell": {"atoms": "Ga12 Zn60 O78", "side_Å": 12.29, "film's_density_g/cm³": 5.27}, "site": "cell 7, site 124, an O that was chosen at random, apart from its cell's others", "cell's_gap_eV": {"r²SCAN": 1.29, "HSE06": 2.47, "DD-PBE0": 3.54, "HISS": 3.37, "HSE06, relaxed": 2.52}, "calculated_static_permittivity_in_the_correction": 11.1, "charges": [{"charge": "+1", "starting_structures": "55, of which 16 went to another place or bonding", "hydrogen_is": "a hydroxyl", "hydrogen": [{"nearest_O_Å": 1.002, "next_O_Å": 1.68, "between_those_O_Å": 2.68, "nearest_O's_metals": "Zn at 2.01 Å (4 O), Zn at 2.05 Å (4 O), Zn at 2.16 Å (4 O)", "Bader_charge_e": 0.61}], "from_the_chosen_site_Å": 0.9, "film's_change": {"furthest_move": "O by 0.56 Å", "move_over_0.5_Å": "2 O", "bonds_broken": "1 Zn–O", "bonds_made": "1 Zn–O"}, "atoms_within_3.5_Å_xyz": "H 0.00 0.00 0.00; O -0.09 -0.83 0.55; O 0.05 1.40 -0.93; Zn -0.54 0.20 2.22; Zn -1.46 0.54 -1.70; Zn 1.88 -1.50 -0.03; Zn -1.85 -1.79 0.11; O 1.68 -0.87 -1.96; O -1.01 2.02 1.61; Zn 1.65 1.17 -2.03; Ga -0.32 2.90 0.12; Zn 0.10 -2.08 -2.31; O -2.97 -0.54 -0.86; O 3.26 -0.50 0.77; O -1.34 -0.84 -3.03; O 1.01 -0.15 3.31", "H's_wavenumbers_cm⁻¹": [2983, 1135, 1108], "formation_energy_eV": {"r²SCAN": -0.66, "HSE06": -0.43, "DD-PBE0": -0.01, "HISS": -0.2, "HSE06, relaxed": -0.41}, "of_which_the_images'_correction_in_r²SCAN_eV": 0.1}, {"charge": "0", "searched_without": "any start from the hydroxyl beside trapped electrons, which with one electron may be a form too, and the lowest", "starting_structures": "2, of which 1 trapped their charge elsewhere in the film and 1 gave electrons to the conduction band", "no_form": "r²SCAN found none here, and the hybrids weren't tried."}, {"charge": "−1", "searched_as": "H⁻ on metal", "starting_structures": "45, of which 5 went to another place or bonding and 3 gave electrons to the conduction band", "hydrogen_is": "H on metal", "hydrogen": [{"nearest_O_Å": 2.746, "its_metals": "Zn at 1.61 Å (3 O), Zn at 1.67 Å (3 O)", "Bader_charge_e": -0.39}], "from_the_chosen_site_Å": 2.99, "film's_change": {"furthest_move": "O by 1.30 Å", "move_over_0.5_Å": "7 O and 2 Zn", "bonds_broken": "5 Zn–O", "bonds_made": "5 Zn–O"}, "atoms_within_3.5_Å_xyz": "H 0.00 0.00 0.00; Zn -0.65 0.37 -1.43; Zn 0.61 1.26 0.91; O -1.10 1.74 1.82; O 1.36 -1.95 1.40; O 2.12 1.78 -0.34; O -0.63 -1.42 -2.36; O -2.46 1.07 -1.04; O 2.25 -1.33 -1.31; O 2.03 0.80 2.31; Ga 1.43 -0.87 2.90; Zn -2.61 2.08 0.58; O -0.38 1.12 -3.23; Zn -1.74 0.25 2.97", "H's_wavenumbers_cm⁻¹": [1669, 1109, 544], "formation_energy_eV": {"r²SCAN": 0.68, "HSE06": 0.47, "DD-PBE0": 0.0, "HISS": 0.03, "HSE06, relaxed": 0.45}, "of_which_the_images'_correction_in_r²SCAN_eV": 0.1}, {"charge": "−1", "searched_as": "a hydroxyl beside two trapped electrons", "starting_structures": "88, of which 18 went to another place or bonding, 24 gave electrons to the conduction band and 5 trapped their charge elsewhere in the film", "hydrogen_is": "a hydroxyl", "hydrogen": [{"nearest_O_Å": 0.994, "next_O_Å": 1.74, "between_those_O_Å": 2.73, "nearest_O's_metals": "Zn at 2.00 Å (4 O), Zn at 2.00 Å (4 O), Zn at 2.20 Å (3 O)", "Bader_charge_e": 0.6}], "trapped_electrons": {"of_the_highest_filled_level": "Zn with 3 O has 20% (and gains 0.51 e), Zn with 3 O has 17% (and gains 0.43 e)", "closest_of_those_metals": "Zn–Zn at 2.42 Å, against 3.15 in the perfect film"}, "from_the_chosen_site_Å": 0.82, "film's_change": {"furthest_move": "O by 1.45 Å", "move_over_0.5_Å": "5 O and 1 Zn", "bonds_broken": "4 Zn–O", "bonds_made": "4 Zn–O"}, "atoms_within_3.5_Å_xyz": "H 0.00 0.00 0.00; O -0.11 -0.82 0.56; O 0.10 1.45 -0.95; Zn -1.43 0.55 -1.67; Zn -0.35 0.21 2.26; Zn 1.94 -1.48 0.12; Zn -1.78 -1.84 0.16; O 1.84 -0.83 -1.83; O -0.86 2.03 1.65; Zn 1.73 1.17 -1.98; Ga -0.23 2.91 0.14; O -2.84 -0.61 -0.86; Zn 0.26 -2.08 -2.23; O -1.17 -0.83 -3.00", "H's_wavenumbers_cm⁻¹": [3125, 1077, 1019], "trapped_electrons'_Kohn–Sham_level_eV": {"r²SCAN": 0.3, "HSE06": -0.11, "DD-PBE0": -0.95, "HISS": -0.37, "HSE06, relaxed": -0.32}, "formation_energy_eV": {"r²SCAN": 0.91, "HSE06": 0.74, "DD-PBE0": 0.34, "HISS": 0.52, "HSE06, relaxed": 0.69}, "of_which_the_images'_correction_in_r²SCAN_eV": 0.13, "relaxed_at_+1,_in_r²SCAN_at_the_lower_cutoff": {"over_the_form_given_at_+1_eV": 0.08, "film's_furthest_atom_from_its_first_place_Å": 0.7}}], "level_(+1/−1)_from_the_conduction_edge_eV": {"r²SCAN": 0.67, "HSE06": 0.45, "DD-PBE0": 0.0, "HISS": 0.11, "HSE06, relaxed": 0.43}, "that_level_with_each_form_at_−1_eV": {"searched as H⁻ on metal": {"r²SCAN": 0.67, "HSE06": 0.45, "DD-PBE0": 0.0, "HISS": 0.11, "HSE06, relaxed": 0.43}, "searched as a hydroxyl beside two trapped electrons": {"r²SCAN": 0.78, "HSE06": 0.58, "DD-PBE0": 0.17, "HISS": 0.36, "HSE06, relaxed": 0.55}}, "stable_charge_at_the_conduction_edge,_before_any_hop": {"r²SCAN": "+1", "HSE06": "+1", "DD-PBE0": "+1", "HISS": "+1", "HSE06, relaxed": "+1"}, "those_methods_agree_on_it": true, "notes": ["In the first form at −1, the film doesn't go back once the defect is undone, but in r²SCAN stays 0.54 eV over where it began.", "In the second form at −1, in r²SCAN and HSE06, the highest filled level lies over the conduction edge or within 0.3 eV of it, so in a larger cell the band may take its electrons.", "In the second form at −1, the film doesn't go back once the defect is undone, but in r²SCAN stays 0.25 eV over where it began."], "note_on_the_runs": "A run of rough relaxations has up to four, with the time of all and the steps of the longest.", "run_times": ["rough r²SCAN relaxations of a search, in our DFT code, 55 runs (150 to 151 atoms): 63 to 1,865 s each on 4 vCPUs (AMD EPYC, Intel Xeon).", "relaxations with a learned potential, and not DFT, 2 runs (151 atoms): 5 to 6 s each on one shared H100.", "r²SCAN relaxation and single point, in our DFT code, 5 runs (150 to 151 atoms): 128 to 421 s each on 8 vCPUs (AMD EPYC, Intel Xeon).", "single points in HSE06, DD-PBE0, HISS, with the search for lower states, in our DFT code, 3 runs (151 atoms): 36 to 45 s each on one H100.", "HSE06 relaxation and single point, in our DFT code, 3 runs (151 atoms): 21 to 23 s each on one H100.", "r²SCAN force constants by finite differences, in our DFT code, 3 runs (151 atoms): 154 to 525 s each on 8 vCPUs (AMD EPYC, Intel Xeon).", "the molecule H₂ in each method, in our DFT code (2 atoms): 46 s on one H200.", "rough r²SCAN relaxations of a search, in our DFT code (150 atoms): 8 s on one H200.", "r²SCAN relaxation and single point, in our DFT code (150 atoms): 10 s on one H200.", "single points in HSE06, DD-PBE0, HISS, with the search for lower states, in our DFT code (150 atoms): 32 s on one H200.", "HSE06 relaxation and single point, in our DFT code (150 atoms): 17 s on one H200.", "single points in r²SCAN, HSE06, DD-PBE0, HISS, with the search for lower states, in our DFT code (150 atoms): 103 s on one H200.", "single points in HSE06, with the search for lower states, in our DFT code (150 atoms): 28 s on one H200."]}